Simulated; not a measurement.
{"film": "amorphous In–Zn oxide (In:Zn = 1:2)", "defect": "one added H", "method": "Plane-wave PAW DFT in VASP 6.6.1, with the potentials In_d, Ga_d_GW, Zn, O and H, at 450 eV, in a periodic amorphous cell of about 72 metal atoms, made self-consistent at the one k-point (¼, ¼, ¼). Each run begins with a rough one in PBEsol, which in a charged cell gives a BRMIX warning, as it starts from neutral atoms. Every run is a single point at a structure that r²SCAN relaxed in our DFT code, in a cell that a learned potential had quenched. A defect's structure is a minimum from a search about one site. It needn't be the lowest there, nor its charge the stable one. The cell has one defect for about 100 O, and a uniform background cancels any charge. Its O are matched to the perfect film's by the least movement, which also names any vacant site, and a distance from the defect is from the nearest of that site and its H. r²SCAN and LAK are meta-GGAs, and HSE06 is a screened hybrid. A hyperfine coupling, as ESR or ENDOR sees it, is between the cell's one unpaired electron and a nucleus, with the atoms at rest, scalar relativity and no spin–orbit coupling. It has an isotropic (Fermi contact) part and a dipolar one, and its principal values include both. The core's polarisation is included for O, and left out for the metals. The nuclear g-factors are 5.586 for ¹H, −0.758 for ¹⁷O, 1.231 for ¹¹⁵In, 1.344 for ⁶⁹Ga and 0.350 for ⁶⁷Zn, from PySCF's table. An atom's spin is that within its own sphere, so the atoms' spins add up to less than one, and H's small sphere holds only about 37% of a neutral H atom's. The spread is the share of the atoms over which the spin lies, by the participation ratio of their spins' sizes. The pattern's standard deviation is that in field of all the ESR lines together, resolved splittings included, from the couplings of all the cell's In, Ga and H, taken as those isotopes, over all directions, at a g of 2 and in a much greater field. It isn't one line's width, and where one nucleus gives most of it, ESR may see separate lines. In, Ga and Zn count as bonded to O within 2.65, 2.35 and 2.5 Å, and to H within 2.45, 2.2 and 2.25, and H to O within 1.3.", "film's_making": "The film is modelled by 7 cubic, periodic and stoichiometric cells of 156 atoms, with no surface and no hydrogen of their own. A learned potential cooled each from a melt, at 10 K/ps from 1,900 to 700 K, at no pressure. 1 more of this film's cells was dropped for beginning to crystallise. r²SCAN relaxed the cells to zero pressure, though a cube keeps a shear stress of about 1 GPa, and aged them: it put a vacancy (neutral, and +2) or a proton at each O, or a hydride beside each metal atom, relaxed, undid that and relaxed again, and kept any form that was over 0.04 eV lower with no O–O or metal–metal bond. A wider search can still find lower ones. A sputtered or ALD film isn't made so, and its structure may differ.", "known_errors": "Such a form is almost never the stable one, and many sites have none. Of about 2,100, 99% lay over the mean of the two neighbouring charges in HSE06, and a neutral H atom by 1.7 to 3.2 eV. In eight small radicals in r²SCAN, each element's largest principal values were on average within 3% of those of PySCF with all electrons. In another, whose spin lies in a p orbital of O, r²SCAN's isotropic part there was 50% too large, and HSE06's 4%. At a Zn with spin in its d shell, the core's term that is left out can exceed the isotropic coupling. In six defects' cells in r²SCAN, four k-points moved the largest isotropic coupling by at most 3%, though in three the gap closed, so a larger cell, which wasn't tried, might not hold the electron so. LAK's and HSE06's values are at r²SCAN's structure, and would differ at their own. No second code has repeated a film.", "lab_check": "Against the largest principal values at ten nuclei, of interstitial Zn in ZnSe, H in CaF₂, muonium in MgO and the radicals ZnH, GaO and InO, HSE06's median miss was 5%, with eight within 30%, which passes our bars of 15% and three quarters. r²SCAN's was 5%, and LAK's 6%. But the only Ga and In among them, in GaO and InO, were 46 and 68% too small in HSE06, 30 and 44% in r²SCAN, and 10 and 12% in LAK. We found no measured coupling of a vacancy, or in a film.", "series": "Hyperfine couplings: added H atoms in amorphous In–Zn oxide (In:Zn = 1:2)", "cell": {"name": "cell 2, site 94", "atoms_with_no_defect": "In24 Zn48 O84", "side_Å": 12.53, "film's_density_g/cm³": 6.17}, "charge": "0", "hydrogen_is": "H on metal", "about_this_form": ["This form is a minimum in r²SCAN, but not in HSE06. Relaxing it in HSE06 in our DFT code led to another structure, with a move of 1.8 Å and a formation energy about 3.3 eV lower, whose highest electron lies in the conduction band. All values here, HSE06's included, are at r²SCAN's structure."], "electrons": "one fewer than O²⁻, OH⁻, H⁻ and H₂ need, as with a neutral H atom or a hole on O", "spin's_spread": {"r²SCAN": 0.102, "LAK": 0.102, "HSE06": 0.054}, "atom_with_the_most_spin_in_its_sphere": {"r²SCAN": "O 73", "LAK": "O 73", "HSE06": "O 73"}, "nuclei,_which_are_any_H_and_the_atoms_with_the_most_spin_or_contact_density": [{"nucleus": "¹H of atom 156", "neighbours_(and_how_many_O_each_metal_has)": "Zn at 1.66 Å (3 O), Zn at 1.80 Å (4 O); nearest O at 2.38 and 2.61 Å", "spin_in_s,_p_and_d": {"r²SCAN": "0.081 0.000 0.000", "LAK": "0.077 0.000 0.000", "HSE06": "0.128 0.000 0.000"}, "isotropic_coupling_MHz": {"HSE06": 486}, "principal_values_MHz": {"HSE06": [485, 485, 489]}}, {"nucleus": "¹⁷O of atom 73", "neighbours_(and_how_many_O_each_metal_has)": "Zn at 2.00 Å (4 O), Zn at 2.03 Å (5 O), Zn at 2.04 Å (4 O), In at 2.19 Å (5 O)", "from_the_defect_Å": 2.38, "in_the_perfect_film": "Zn at 1.94 Å (4 O), Zn at 1.95 Å (4 O), Zn at 2.07 Å (4 O), In at 2.17 Å (5 O)", "moved_from_there_Å": 0.98, "spin_in_s,_p_and_d": {"r²SCAN": "0.004 0.155 0.000", "LAK": "0.004 0.160 0.000", "HSE06": "0.006 0.237 0.000"}, "isotropic_coupling_MHz": {"HSE06": -30}, "principal_values_MHz": {"HSE06": [14, 14, -119]}}, {"nucleus": "¹⁷O of atom 107", "neighbours_(and_how_many_O_each_metal_has)": "Zn at 2.00 Å (4 O), Zn at 2.10 Å (4 O), In at 2.13 Å (5 O), In at 2.24 Å (6 O)", "from_the_defect_Å": 2.61, "in_the_perfect_film": "Zn at 1.99 Å (4 O), Zn at 2.05 Å (5 O), In at 2.21 Å (6 O), In at 2.24 Å (6 O)", "moved_from_there_Å": 0.2, "spin_in_s,_p_and_d": {"r²SCAN": "0.002 0.065 0.000", "LAK": "0.002 0.066 0.000", "HSE06": "0.002 0.078 0.000"}, "isotropic_coupling_MHz": {"HSE06": -14.0}, "principal_values_MHz": {"HSE06": [0.8, 1.2, -43.9]}}, {"nucleus": "⁶⁷Zn of atom 34", "neighbours": "O at 1.89, 1.93 and 2.03 Å; H at 1.66 Å; nearest metal Zn at 2.90 Å", "from_the_defect_Å": 1.66, "in_the_perfect_film": "O at 1.88, 1.89, 2.06 and 2.07 Å; nearest metal Zn at 2.71 Å", "moved_from_there_Å": 0.27, "spin_in_s,_p_and_d": {"r²SCAN": "-0.001 0.018 0.034", "LAK": "-0.001 0.017 0.035", "HSE06": "-0.001 0.028 0.036"}, "isotropic_coupling_MHz": {"HSE06": -8.4}, "principal_values_MHz": {"HSE06": [8.3, -13.2, -20.4]}}, {"nucleus": "⁶⁷Zn of atom 39", "neighbours": "O at 1.91, 2.00, 2.10 and 2.11 Å; H at 1.80 Å; nearest metal In at 3.05 Å", "from_the_defect_Å": 1.8, "in_the_perfect_film": "O at 1.89, 1.94, 1.99 and 2.11 Å; nearest metal Zn at 2.99 Å", "moved_from_there_Å": 0.3, "spin_in_s,_p_and_d": {"r²SCAN": "-0.008 -0.006 0.064", "LAK": "-0.008 -0.006 0.067", "HSE06": "-0.014 -0.010 0.070"}, "isotropic_coupling_MHz": {"HSE06": -60.8}, "principal_values_MHz": {"HSE06": [-51.2, -56.1, -75.0]}}, {"nucleus": "⁶⁷Zn of atom 37", "neighbours": "O at 1.98, 1.99, 2.03, 2.07 and 2.20 Å; nearest metal Zn at 2.78 Å", "from_the_defect_Å": 4.38, "in_the_perfect_film": "O at 1.91, 1.98, 2.04 and 2.05 Å; nearest metal In at 3.06 Å", "moved_from_there_Å": 0.37, "spin_in_s,_p_and_d": {"r²SCAN": "-0.003 0.002 0.021", "LAK": "-0.003 0.002 0.022", "HSE06": "-0.003 0.004 0.017"}, "isotropic_coupling_MHz": {"HSE06": -15.8}, "principal_values_MHz": {"HSE06": [-10.1, -17.5, -19.8]}}, {"nucleus": "¹¹⁵In of atom 1", "neighbours": "O at 2.07, 2.12, 2.14, 2.19 and 2.24 Å; nearest metal Zn at 3.04 Å", "from_the_defect_Å": 3.31, "in_the_perfect_film": "O at 2.08, 2.13, 2.15, 2.17 and 2.18 Å; nearest metal Zn at 2.87 Å", "moved_from_there_Å": 0.19, "spin_in_s,_p_and_d": {"r²SCAN": "-0.002 -0.002 0.000", "LAK": "-0.002 -0.002 0.000", "HSE06": "-0.003 -0.002 0.000"}, "isotropic_coupling_MHz": {"HSE06": -70.4}, "principal_values_MHz": {"HSE06": [-69.2, -69.8, -72.3]}}, {"nucleus": "¹¹⁵In of atom 12", "neighbours": "O at 2.13, 2.14, 2.16, 2.24, 2.28 and 2.29 Å; nearest metal Zn at 3.02 Å", "from_the_defect_Å": 4.77, "in_the_perfect_film": "O at 2.14, 2.16, 2.16, 2.24, 2.26 and 2.37 Å; nearest metal Zn at 3.01 Å", "moved_from_there_Å": 0.09, "spin_in_s,_p_and_d": {"r²SCAN": "-0.002 -0.001 0.002", "LAK": "-0.002 -0.001 0.001", "HSE06": "-0.002 -0.001 0.002"}, "isotropic_coupling_MHz": {"HSE06": -60.7}, "principal_values_MHz": {"HSE06": [-58.5, -61.4, -62.2]}}], "ESR_pattern's_standard_deviation_mT": {"whole": {"r²SCAN": 10.3, "LAK": 10.7, "HSE06": 13.6}, "without_the_nucleus_that_adds_most": {"r²SCAN": 8.7, "LAK": 8.8, "HSE06": 10.5}}, "run_times": ["r²SCAN single point with spin, and hyperfine couplings, in VASP (157 atoms): 1,702 s on 16 vCPUs (AMD EPYC).", "LAK single point with spin, and hyperfine couplings, in VASP (157 atoms): 1,601 s on 16 vCPUs (Intel Xeon).", "HSE06 single point with spin, and hyperfine couplings, in VASP (157 atoms): 3,174 s on 32 vCPUs (Intel Xeon)."]}